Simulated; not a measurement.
{"formula": "C10H10Br4MnN2", "space_group": "C2/c", "property": "phonon spectrum", "method": {"name": "harmonic phonons by finite displacements in r²SCAN+rVV10", "program": "The DFT code for the forces and phonopy 4.13 for the interpolation, with our own scripts for the force constants and sums", "known_error": "In our tests of r²SCAN on magnetic insulators, mostly with a U, the highest optical frequency at Γ, without any longitudinal shift, was typically 1% from the measured one and at worst 35% (17 crystals), and the entropy, which lacks the spins' part, up to 22% too low (4)."}, "notes": ["The force constants are from frozen waves at 6 distinct wavevectors, on a superlattice that is at least 14 Å across.", "The LO–TO splitting is from Born charges and ε∞ found by perturbation theory with PBEsol+U, on the crystal as relaxed in PBEsol+U, with a U of 3.9 eV on Mn, so the longitudinal modes and the highest frequency are less sure than the rest.", "The optical frequencies at Γ are without the shift of the longitudinal modes.", "The sums over the modes are given whether or not the crystal survives to each temperature, and leave out anharmonicity, thermal expansion and the spins' part.", "An instability between the calculated wavevectors could be missed, as could a weak one to a uniform strain.", "The Debye temperature is that of a Debye spectrum with the same mean frequency, and can lie far from the usual one, which rests on the sound waves.", "The dispersion's lines are in the reciprocal axes of the conventional cell, and run from Γ up to the wave that doubles the primitive cell. A point with * is interpolated, which is least sure for the lowest branches, and can make a real mode imaginary. At ζ = 0 the longitudinal modes have their shift for that direction. Only the lowest and the highest modes are listed, and … stands for the rest.", "Wavevectors q are in the reciprocal axes of the conventional cell.", "The remaining notes are on the crystal's structure and ground state.", "Without a U, the gap in r²SCAN+rVV10 of a compound with moments on an open d shell can be several times too narrow.", "r²SCAN+rVV10 can choose the wrong magnetic order, or give one to a crystal that really has none."], "caution": "Some of these results are doubtful; see the notes after them.", "values": {"has_imaginary_modes": null, "highest_frequency_cm-1": 3274, "optical_frequencies_at_gamma_cm-1": [42, 48, 51, 52, 57, 59, 62, 63, 68, 74, 76, 76, 78, 81, 86, 88, 91, 93, 93, 94, 96, 101, 106, 107, 108, 108, 109, 110, 112, 120, 129, 139, 141, 143, 146, 150, 153, 160, 163, 166, 169, 174, 177, 189, 190, 270, 272, 334, 335, 403, 405, 412, 413, 415, 415, 481, 483, 566, 569, 624, 624, 649, 649, 663, 663, 728, 730, 747, 751, 776, 776, 793, 806, 835, 841, 875, 882, 883, 885, 941, 943, 952, 952, 999, 1002, 1003, 1004, 1017, 1017, 1021, 1024, 1027, 1029, 1030, 1033, 1054, 1056, 1069, 1071, 1085, 1086, 1107, 1108, 1121, 1122, 1202, 1205, 1218, 1220, 1229, 1232, 1240, 1244, 1306, 1308, 1316, 1316, 1340, 1341, 1368, 1372, 1389, 1393, 1483, 1483, 1504, 1505, 1530, 1530, 1537, 1539, 1608, 1608, 1617, 1618, 1659, 1659, 1660, 1660, 3168, 3168, 3177, 3177, 3185, 3185, 3185, 3186, 3202, 3202, 3209, 3210, 3212, 3212, 3213, 3214, 3246, 3248, 3250, 3251], "highest_longitudinal_frequency_at_gamma_cm-1": 3274, "frequencies_at_zone_boundary_cm-1": {"q = (1/2, 1/2, 0)": [19, 39, 45, 48, 52, 53, 56, 58, 58, 62, 65, 67, 69, 70, 72, 73, 81, 83, 84, 88, 89, 92, 93, 98, 101, 103, 104, 104, 108, 113, 115, 116, 120, 127, 140, 142, 143, 147, 149, 157, 163, 166, 170, 171, 172, 187, 189, 190, 270, 273, 334, 336, 404, 405, 412, 413, 416, 416, 481, 483, 568, 569, 624, 625, 647, 648, 664, 665, 729, 729, 747, 750, 776, 776, 794, 804, 834, 844, 875, 881, 882, 885, 940, 942, 952, 953, 999, 1001, 1004, 1004, 1017, 1017, 1021, 1024, 1027, 1029, 1030, 1032, 1055, 1056, 1070, 1071, 1084, 1085, 1106, 1108, 1122, 1122, 1200, 1200, 1220, 1221, 1233, 1236, 1241, 1241, 1306, 1308, 1316, 1316, 1341, 1342, 1370, 1374, 1388, 1392, 1484, 1485, 1505, 1505, 1529, 1530, 1538, 1539, 1609, 1609, 1617, 1619, 1659, 1659, 1659, 1661, 3168, 3168, 3178, 3178, 3185, 3185, 3186, 3186, 3202, 3202, 3210, 3210, 3212, 3212, 3214, 3214, 3246, 3249, 3253, 3256], "q = (1, 0, 0)": [20, 28, 30, 37, 39, 45, 50, 51, 53, 61, 63, 71, 73, 75, 79, 83, 86, 87, 91, 93, 94, 94, 96, 99, 101, 104, 105, 110, 111, 111, 111, 113, 116, 123, 139, 141, 143, 144, 148, 158, 161, 166, 167, 168, 173, 186, 189, 191, 271, 272, 334, 339, 404, 405, 412, 414, 415, 416, 481, 483, 569, 569, 624, 625, 646, 647, 665, 666, 728, 729, 747, 750, 776, 776, 795, 803, 833, 847, 874, 880, 882, 886, 940, 941, 951, 955, 999, 1001, 1004, 1005, 1017, 1017, 1021, 1024, 1026, 1029, 1031, 1033, 1056, 1056, 1071, 1072, 1083, 1085, 1105, 1106, 1122, 1122, 1197, 1198, 1224, 1229, 1232, 1235, 1238, 1241, 1306, 1308, 1316, 1317, 1341, 1342, 1370, 1375, 1387, 1390, 1485, 1486, 1505, 1505, 1527, 1528, 1538, 1539, 1611, 1612, 1615, 1616, 1659, 1659, 1660, 1663, 3168, 3168, 3177, 3178, 3185, 3185, 3186, 3186, 3202, 3202, 3210, 3210, 3212, 3212, 3214, 3214, 3246, 3246, 3249, 3266], "q = (0, 0, 1/2)": [32, 32, 41, 41, 53, 53, 54, 54, 56, 56, 70, 70, 76, 76, 80, 80, 83, 83, 91, 91, 96, 96, 99, 99, 102, 102, 108, 108, 112, 112, 119, 119, 124, 124, 132, 132, 144, 144, 146, 146, 161, 161, 172, 172, 174, 174, 192, 192, 273, 273, 335, 335, 405, 405, 413, 413, 415, 415, 482, 482, 569, 569, 625, 625, 646, 646, 666, 666, 728, 728, 749, 749, 776, 776, 801, 801, 842, 842, 876, 876, 887, 887, 941, 941, 953, 953, 1000, 1000, 1004, 1004, 1020, 1020, 1021, 1021, 1028, 1028, 1032, 1032, 1056, 1056, 1072, 1072, 1083, 1083, 1105, 1105, 1122, 1122, 1197, 1197, 1226, 1226, 1233, 1233, 1238, 1238, 1307, 1307, 1316, 1316, 1342, 1342, 1372, 1372, 1388, 1388, 1485, 1485, 1505, 1505, 1527, 1527, 1538, 1538, 1611, 1611, 1615, 1615, 1659, 1659, 1661, 1661, 3168, 3168, 3178, 3178, 3185, 3185, 3186, 3186, 3202, 3202, 3210, 3210, 3212, 3212, 3214, 3214, 3246, 3246, 3255, 3255], "q = (1, 0, 1/2)": [33, 33, 37, 37, 51, 51, 57, 57, 62, 62, 70, 70, 76, 76, 78, 78, 86, 86, 90, 90, 94, 94, 100, 100, 103, 103, 105, 105, 111, 111, 116, 116, 125, 125, 135, 135, 145, 145, 147, 147, 161, 161, 167, 167, 174, 174, 192, 192, 272, 272, 334, 334, 404, 404, 412, 412, 416, 416, 483, 483, 568, 568, 624, 624, 649, 649, 663, 663, 729, 729, 749, 749, 776, 776, 804, 804, 839, 839, 879, 879, 884, 884, 941, 941, 953, 953, 1001, 1001, 1003, 1003, 1019, 1019, 1021, 1021, 1028, 1028, 1031, 1031, 1055, 1055, 1070, 1070, 1085, 1085, 1107, 1107, 1122, 1122, 1204, 1204, 1219, 1219, 1231, 1231, 1242, 1242, 1307, 1307, 1316, 1316, 1341, 1341, 1370, 1370, 1391, 1391, 1483, 1483, 1505, 1505, 1530, 1530, 1538, 1538, 1608, 1608, 1618, 1618, 1659, 1659, 1660, 1660, 3168, 3168, 3177, 3177, 3185, 3185, 3186, 3186, 3202, 3202, 3210, 3210, 3212, 3212, 3214, 3214, 3247, 3247, 3250, 3250], "q = (1/2, 1/2, 1/2)": [43, 46, 47, 49, 52, 55, 60, 61, 63, 64, 66, 66, 70, 71, 71, 77, 79, 84, 87, 89, 89, 91, 94, 95, 98, 108, 109, 110, 114, 116, 119, 120, 124, 125, 131, 133, 143, 144, 145, 146, 164, 165, 165, 170, 177, 181, 189, 190, 272, 273, 334, 335, 404, 405, 412, 413, 415, 416, 482, 483, 568, 570, 624, 625, 647, 648, 664, 665, 728, 729, 748, 749, 776, 776, 802, 804, 838, 842, 877, 878, 885, 886, 942, 942, 951, 954, 1000, 1001, 1003, 1004, 1019, 1020, 1020, 1022, 1028, 1028, 1031, 1032, 1055, 1056, 1071, 1071, 1084, 1085, 1107, 1107, 1122, 1122, 1200, 1200, 1219, 1221, 1235, 1236, 1239, 1239, 1307, 1307, 1316, 1316, 1341, 1341, 1371, 1372, 1389, 1391, 1483, 1484, 1505, 1505, 1529, 1530, 1538, 1538, 1608, 1610, 1617, 1618, 1659, 1659, 1660, 1660, 3168, 3168, 3177, 3178, 3185, 3185, 3186, 3186, 3202, 3202, 3209, 3210, 3212, 3213, 3213, 3214, 3248, 3248, 3250, 3251]}, "dispersion_cm-1": {"(ζ, 0, 0)": {"ζ = 0": [0, 0, 0, 42, 48, 51, 52, 57, 59, 63, 63, 68, 74, 76, 76, 77, 81, "…", 3214, 3247, 3250, 3251, 3270], "ζ = 1/2*": [16, 19, 41, 42, 52, 54, 55, 56, 57, 61, 64, 66, 68, 70, 80, "…", 3214, 3246, 3248, 3249, 3268], "ζ = 1": [20, 28, 30, 37, 39, 45, 50, 51, 53, 61, 63, 71, 73, 75, 79, "…", 3214, 3246, 3246, 3249, 3266]}, "(0, ζ, 0)": {"ζ = 0": [0, 0, 0, 42, 48, 51, 52, 57, 59, 62, 63, 68, 74, 76, 76, 78, 81, "…", 3214, 3247, 3248, 3250, 3251], "ζ = 1/2*": [14, 16, 38, 45, 46, 51, 53, 60, 61, 63, 66, 68, 69, 71, 71, "…", 3214, 3246, 3247, 3249, 3258], "ζ = 1": [20, 28, 30, 37, 39, 45, 50, 51, 53, 61, 63, 71, 73, 75, 79, "…", 3214, 3246, 3246, 3249, 3266]}, "(0, 0, ζ)": {"ζ = 0": [0, 0, 0, 42, 48, 51, 52, 57, 59, 63, 63, 68, 74, 76, 77, 78, 81, "…", 3214, 3247, 3250, 3251, 3264], "ζ = 1/4*": [17, 28, 48, 49, 51, 53, 56, 59, 61, 62, 64, 69, 69, 73, 76, 77, "…", 3214, 3247, 3248, 3249, 3261], "ζ = 1/2": [32, 32, 41, 41, 53, 53, 54, 54, 56, 56, 70, 70, 76, 76, 80, 80, 83, 83, 91, 91, 96, 96, 99, 99, 102, 102, 108, 108, 112, 112, "…", 3210, 3210, 3212, 3212, 3214, 3214, 3246, 3246, 3255, 3255]}}, "density_of_states": {"bin_width_cm-1": 200, "percent_of_modes": [30, 2, 6, 8, 8, 14, 10, 5, 5, 0, 0, 0, 0, 0, 0, 5, 7]}, "mean_frequency_cm-1": 1021, "mean_frequency_by_element_cm-1": {"N": 795, "H": 1681, "Mn": 134, "C": 867, "Br": 91}, "debye_temperature_of_the_mean_frequency_K": 1959, "widest_gap_cm-1": 1505, "branch_groups": [{"branches": 48, "range_cm-1": [0, 193], "kinetic_energy_percent": {"Br": 50, "C": 26, "Mn": 12}}, {"branches": 2, "range_cm-1": [270, 273], "kinetic_energy_percent": {"C": 62, "N": 23, "H": 15}}, {"branches": 2, "range_cm-1": [333, 339], "kinetic_energy_percent": {"C": 62, "N": 30}}, {"branches": 6, "range_cm-1": [403, 416], "kinetic_energy_percent": {"C": 71, "H": 25}}, {"branches": 2, "range_cm-1": [481, 484], "kinetic_energy_percent": {"C": 70, "H": 18, "N": 13}}, {"branches": 2, "range_cm-1": [566, 570], "kinetic_energy_percent": {"C": 54, "H": 28, "N": 19}}, {"branches": 2, "range_cm-1": [624, 625], "kinetic_energy_percent": {"C": 66, "N": 27}}, {"branches": 2, "range_cm-1": [646, 649], "kinetic_energy_percent": {"C": 88}}, {"branches": 2, "range_cm-1": [663, 666], "kinetic_energy_percent": {"C": 88}}, {"branches": 2, "range_cm-1": [728, 730], "kinetic_energy_percent": {"C": 67, "N": 17, "H": 16}}, {"branches": 2, "range_cm-1": [747, 751], "kinetic_energy_percent": {"C": 54, "H": 36}}, {"branches": 2, "range_cm-1": [775, 776], "kinetic_energy_percent": {"C": 72, "N": 15, "H": 13}}, {"branches": 2, "range_cm-1": [793, 806], "kinetic_energy_percent": {"H": 86, "C": 14}}, {"branches": 2, "range_cm-1": [833, 847], "kinetic_energy_percent": {"H": 63, "C": 33}}, {"branches": 4, "range_cm-1": [874, 887], "kinetic_energy_percent": {"H": 79, "C": 20}}, {"branches": 2, "range_cm-1": [940, 943], "kinetic_energy_percent": {"H": 77, "C": 16}}, {"branches": 2, "range_cm-1": [951, 955], "kinetic_energy_percent": {"H": 67, "C": 27}}, {"branches": 4, "range_cm-1": [999, 1005], "kinetic_energy_percent": {"H": 70, "C": 29}}, {"branches": 8, "range_cm-1": [1017, 1033], "kinetic_energy_percent": {"H": 46, "C": 38, "N": 17}}, {"branches": 2, "range_cm-1": [1054, 1057], "kinetic_energy_percent": {"C": 82, "H": 14}}, {"branches": 2, "range_cm-1": [1069, 1072], "kinetic_energy_percent": {"H": 52, "C": 43}}, {"branches": 2, "range_cm-1": [1083, 1086], "kinetic_energy_percent": {"C": 53, "H": 41}}, {"branches": 2, "range_cm-1": [1105, 1108], "kinetic_energy_percent": {"H": 68, "C": 26}}, {"branches": 2, "range_cm-1": [1121, 1124], "kinetic_energy_percent": {"H": 54, "C": 40}}, {"branches": 2, "range_cm-1": [1197, 1208], "kinetic_energy_percent": {"H": 84, "C": 15}}, {"branches": 6, "range_cm-1": [1218, 1244], "kinetic_energy_percent": {"H": 85}}, {"branches": 2, "range_cm-1": [1306, 1308], "kinetic_energy_percent": {"C": 76, "H": 24}}, {"branches": 2, "range_cm-1": [1316, 1317], "kinetic_energy_percent": {"H": 57, "C": 42}}, {"branches": 2, "range_cm-1": [1340, 1342], "kinetic_energy_percent": {"H": 60, "C": 40}}, {"branches": 2, "range_cm-1": [1368, 1375], "kinetic_energy_percent": {"C": 66, "H": 18, "N": 16}}, {"branches": 2, "range_cm-1": [1387, 1394], "kinetic_energy_percent": {"C": 56, "H": 26, "N": 18}}, {"branches": 2, "range_cm-1": [1483, 1489], "kinetic_energy_percent": {"C": 62, "H": 37}}, {"branches": 2, "range_cm-1": [1504, 1507], "kinetic_energy_percent": {"C": 53, "H": 42}}, {"branches": 2, "range_cm-1": [1527, 1531], "kinetic_energy_percent": {"C": 59, "H": 35}}, {"branches": 2, "range_cm-1": [1537, 1539], "kinetic_energy_percent": {"C": 60, "H": 35}}, {"branches": 4, "range_cm-1": [1607, 1619], "kinetic_energy_percent": {"C": 52, "N": 29, "H": 18}}, {"branches": 4, "range_cm-1": [1659, 1663], "kinetic_energy_percent": {"C": 84, "H": 11}}, {"branches": 2, "range_cm-1": [3168, 3168], "kinetic_energy_percent": {"H": 92}}, {"branches": 2, "range_cm-1": [3177, 3178], "kinetic_energy_percent": {"H": 92}}, {"branches": 4, "range_cm-1": [3185, 3186], "kinetic_energy_percent": {"H": 91}}, {"branches": 2, "range_cm-1": [3202, 3202], "kinetic_energy_percent": {"H": 92}}, {"branches": 6, "range_cm-1": [3209, 3214], "kinetic_energy_percent": {"H": 91}}, {"branches": 4, "range_cm-1": [3246, 3274], "kinetic_energy_percent": {"H": 93}}], "zero_point_energy_meV_per_atom": 189.9, "vibrational_free_energy_meV_per_atom": {"50 K": 189, "100 K": 187, "200 K": 178, "298 K": 165, "600 K": 103, "1000 K": -19}, "vibrational_entropy_J_per_K_mol_atoms": {"50 K": 2.4, "100 K": 6.0, "200 K": 11.1, "298 K": 15.0, "600 K": 24.5, "1000 K": 33.8}, "isochoric_heat_capacity_J_per_K_mol_atoms": {"50 K": 3.9, "100 K": 6.3, "200 K": 8.7, "298 K": 10.9, "600 K": 16.4, "1000 K": 20.0}, "isochoric_specific_heat_at_298_K_J_per_g_K": 0.552, "mean_on_site_force_constant_N_per_m": {"N": 880, "H": 233, "Mn": 66, "C": 814, "Br": 46}, "rms_displacement_along_one_axis_at_298_K_Å": null, "rms_displacement_along_one_axis_at_0_K_Å": null, "rms_displacement_by_axis_at_298_K_Å": null}, "structure": {"cell": {"a": 15.831, "b": 13.103, "c": 7.006, "beta": 114.24}, "sites": [["N", "8f", 0.2242, 0.0831, 0.1352], ["H", "8f", 0.0481, 0.2415, 0.905], ["H", "8f", 0.0738, 0.0832, 0.3197], ["H", "8f", 0.2096, 0.2367, 0.1784], ["H", "8f", 0.2089, 0.4147, 0.7512], ["H", "8f", 0.2348, 0.0717, 0.5927], ["Mn", "4e", 0, 0.417, 0.25], ["C", "8f", 0.0472, 0.0798, 0.8332], ["C", "8f", 0.0861, 0.1705, 0.9368], ["C", "8f", 0.1, 0.0098, 0.3909], ["C", "8f", 0.1754, 0.17, 0.0894], ["C", "8f", 0.1892, 0.0061, 0.5421], ["Br", "8f", 0.1036, 0.4363, 0.0236], ["Br", "8f", 0.114, 0.2777, 0.4915]], "relaxed_in": "r²SCAN+rVV10", "starting_structure": "a measured one from the Crystallography Open Database"}, "ground_state": {"method": "r²SCAN+rVV10", "program": "dft", "energy_above_hull_meV_per_atom": 178, "magnetic_order": "antiferromagnetic", "kind_of_order_is_decided_in_this_method": false}, "notes_on_the_results": {"notes": ["The zone's boundary is listed only where a wave doubles the cell. The softest mode there has 69% of its kinetic energy on Br, 12% on Mn and 12% on C, and moves the atoms mostly along c. H moves furthest.", "A mode at Γ or on the zone's boundary is too soft, beside the calculation's noise, to be sure of its frequency or that it's real, so the displacements are unsettled and may be far off, and the sums at 50 to 200 K are less sure than the rest.", "The forces are those of its calculated antiferromagnetic order at 0 K.", "The remaining notes are on the crystal's structure and ground state.", "The magnetic order is undecided, since the lowest states are too close to rank with confidence.", "The gap depends on the order: in r²SCAN+rVV10 and on the same k-points, another state, with a net moment of 5.0 μB per formula unit, has a gap that is 0.08 eV narrower."]}, "run_times": {"this_property": ["r²SCAN+rVV10 single point, 371 runs (spin-polarised): from 56 s (54 atoms, 96 k-points) to 7.7 min (108 atoms, 48 k-points) on 16 vCPUs, summing to 14 h.", "PBEsol+U single point (54 atoms, 18 k-points, spin-polarised): 15 s on 16 vCPUs (AMD EPYC).", "PBEsol+U relaxation, 2 runs (54 atoms, spin-polarised): 45 s (18 k-points, 10 steps) and 58 s (75 k-points, 2 steps) on 16 vCPUs.", "PBEsol+U single point with band energies, 3 runs (54 atoms, 75 k-points, spin-polarised): from 46 s (bands at 43 k-points) to 1.7 min (bands at 61 k-points) on 16 vCPUs (AMD EPYC), summing to 3.5 min.", "PBEsol+U DFPT permittivity and Born charges with their ground state (54 atoms, 36 k-points, further k-points of its own for the field's response, spin-polarised): 2.9 min on 16 vCPUs (AMD EPYC).", "phonopy, phonon spectrum and thermal properties from given force constants (54 atoms): 16 s on 4 vCPUs (AMD EPYC).", "phonopy, phonon density of states from given force constants (54 atoms): 6 s on 4 vCPUs (AMD EPYC).", "phonopy, phonon dispersion from given force constants (54 atoms): 2 s on 4 vCPUs (AMD EPYC).", "Together these used 224 vCPU-hours."]}}